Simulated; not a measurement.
{"formula": "CaAuZnAl2", "space_group": "I4mm", "property": "Mössbauer parameters", "of": {"nucleus": "197Au"}, "method": {"name": "r²SCAN", "program": "dft", "known_error": "Those of linear gold(I) were 11 to 38% too small, and those of square-planar gold(III) up to 1.9 mm/s off, most of all where the measured one is near zero."}, "notes": ["Spin–orbit coupling is left out, which can move the gradients at and beside Au. In our tests it moved some heavy elements' by next to nothing, and Bi's in Bi₂Se₃ by over half.", "The line was fitted to shifts from −1.47 to +2.45 mm/s, so one outside that range may be further off."], "structure": {"cell": {"a": 4.178, "c": 11.233}, "sites": [["Ca", "2a", 0, 0, 0], ["Au", "2a", 0, 0, 0.3818], ["Zn", "2a", 0, 0, 0.6106], ["Al", "4b", 0, 0.5, 0.246]], "relaxed_in": "r²SCAN", "starting_structure": "a calculated one from the Open Quantum Materials Database"}, "values": {"sites": {"Au": {"isomer_shift_mm_per_s": null, "quadrupole_splitting_mm_per_s": -0.8, "Vzz_1e21_V_per_m2": -7.55, "asymmetry": 0, "Vzz_axis": "along c (towards a neighbouring Zn)"}}}, "ground_state": {"method": "r²SCAN", "program": "dft", "energy_above_hull_meV_per_atom": 7, "magnetic_order": "none"}, "notes_on_the_results": {"notes": ["The parameters are for atoms at rest. Velocities are for the γ ray of 77.3 keV. The splitting has the sign of eQVzz, for the ground level's tabulated quadrupole moment Q of +547 mb (Stone, IAEA, INDC(NDS)-0833, 2021).", "At Au the isomer shift comes out as +5.54 mm/s.", "At Au, a coarser mesh of k-points changes the quadrupole splitting by 0.05 mm/s.", "By Löwdin's projections in the DFT code, Au's d orbitals hold 9.61 electrons, and dxy + dx²−y² − (dxz + dyz)/2 − dz² is −0.02, with z along the axis of Vzz. These counts move charge from anions to cations, so they compare only between sites with like neighbours, and to about 0.03 electron. A positive imbalance makes Vzz more positive, but uneven p orbitals, which aren't counted, often outweigh it.", "The isomer shift is against a source in Pt, from the density at the nucleus by a straight line that is fitted to the measured shifts of 12 sites. It misses those by nearly a fifth of their range, so the shift isn't given as a value."]}, "run_times": {"this_property": ["r²SCAN single point with electric field gradients (5 atoms, 4,000 k-points): 20 s on 4 vCPUs (Intel Xeon).", "r²SCAN single point with electric field gradients on a coarser k-mesh as a check (5 atoms, 1,944 k-points): 13 s on 4 vCPUs (Intel Xeon).", "r²SCAN single point (5 atoms, 864 k-points): 14 s on 4 vCPUs (AMD EPYC).", "Together these used 3.1 vCPU-minutes."]}}